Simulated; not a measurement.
{"material": "Pm-3m VRh₃(110) on Pm-3m HfRu(110)", "family": "joints between two conductors", "design": {"substrate": "HfRu", "film": "VRh3", "fit": 1}, "method": "One abrupt interface between two stoichiometric slabs in vacuum, at 0 K, with the film strained to the substrate. Indices are on the axes of each space group's standard setting. Each crystal was relaxed beforehand in r²SCAN+rVV10 in VASP. The learned potential PET-MAD ranked its faces and endings, and with D3 chose the arrangement, and but for magnetic metals and some other magnets set the film's thinning and inner displacements and each slab's far face, which DFT holds as they are. r²SCAN+rVV10 in our DFT code (PAW, 480 eV, dipole correction) relaxed up to 6 Å on each side of the interface, and the same atoms of each slab alone, for up to three pairs of endings. The values are those of the pair with the highest work of separation less the cost of its two cuts, which is the potential's less what the bare slabs gain in DFT.", "check_against_measurements": {"summary": "The works were compared with published values for 30 pairs. The 6 pairs of solid elements, whose values rest on estimated surface energies, were 0.27 J/m² off (root mean square), but the 24 of a metal on a carbide, nitride or boride, mostly measured as liquid drops and then raised by 28% (the median by which the solid metals' calculated surface energies exceed their liquids' measured surface tensions), were 1.3 J/m² too high on average, and their differences hardly beat predicting none (1.15 against 1.26 J/m²). The work functions of 41 faces, nearly all of elements, were 0.31 eV off, and 0.11 eV too low on average. Works between other compounds, and the distance, are unchecked. About a fifth of the library was added after this comparison: most of its magnets, ordered alloys and semimetals, every crystal of over 24 atoms, and those with Pr, Nd or a noble gas.", "properties": {"work of separation": {"bar": "missed, with an error in a change of 1.18 J/m², against a bar of 0.45 and 1.44 for predicting no change", "least_change_taken_as_resolved": "1.45 J/m²"}, "contact potential": {"bar": "missed, with an error in a change of 0.41 eV, against a bar of 0.30 and 0.82 for predicting no change", "least_change_taken_as_resolved": "0.45 eV"}}}, "warnings": ["Nothing tests how far the two crystals would react in time, or whether this interface could be grown. Other faces, endings or oxygen contents can give very different values."], "substrate": {"formula": "HfRu", "space_group": "Pm-3m", "lattice_lengths_A": [3.219, 3.219, 3.219], "face": "(110)", "cells_in_the_ending": 1, "outer_planes_before_relaxing": "HfRu, HfRu at 2.3 Å", "on_the_relaxed_bare_face": "each element's outermost atom lies at a depth of 0.0 Å for Hf and 0.2 Å for Ru", "bare_work_function_eV": 4.48}, "film": {"formula": "VRh3", "space_group": "Pm-3m", "lattice_lengths_A": [3.769, 3.769, 3.769], "face": "(110)", "cells_in_the_ending": 1, "outer_planes_before_relaxing": "Rh₂, VRh at 1.3 Å, Rh₂ at 2.7 Å", "on_the_relaxed_bare_face": "each element's outermost atom lies at a depth of 0.0 Å for Rh and 1.2 Å for V", "note": "The lattice lengths are the unstrained crystal's, and the bare levels the strained film's.", "bare_work_function_eV": 4.33}, "fit": "3 cells of VRh₃(110) on 4 of HfRu(110), with [1-11] along [001], in 58.6 Å² and 108 atoms; the film is strained by −1.4% and −1.4% in the plane and +1.1% along its normal", "values": {"work_of_separation_J_per_m2": 4.89, "shortest_distance_across_A": 2.58, "contact_potential_eV": -0.16}, "standard_errors": {}, "definitions": {"work_of_separation_J_per_m2": "The energy to part the interface into two relaxed slabs, with the film still strained.", "shortest_distance_across_A": "The shortest distance between an atom of the substrate and one of the film.", "contact_potential_eV": "The film's work function less the substrate's, on the bare faces that join."}, "search": ["the learned potential PET-MAD, with D3's dispersion, relaxed 30 placings of 3 pairs of endings, and has a work of separation of 5.21 J/m² for this one", "HfRu ends, before relaxing and in one cell of its face, in HfRu, HfRu at 2.3 Å", "VRh₃ ends, before relaxing and in one cell of its face, in Rh₂, VRh at 1.3 Å, Rh₂ at 2.7 Å"], "other_endings": ["in the same DFT with VRh₃ ending in VRh, Rh₂ at 1.3 Å, VRh at 2.7 Å, which ranks 0.35 J/m² behind: contact potential −0.17 eV and work of separation 4.52 J/m², with a bare work function of 4.32 eV for VRh₃ and V–Ru nearest across (its joined cell's furthest atom, of V, moved 0.32 Å)", "in the same DFT with VRh₃ ending in Rh, VRh at 1.3 Å, Rh₂ at 2.7 Å (the cut goes through a plane of Rh₂, and leaves it partly filled, with Rh), which ranks 0.88 J/m² behind: contact potential −0.23 eV and work of separation 4.21 J/m², with a bare work function of 4.25 eV for VRh₃ and Rh–Ru nearest across (its joined cell's furthest atom, of Rh, moved 1.64 Å; less sure, for a rearranged joined cell and a rearranged bare slab)"], "bonding": "shortest distance across 2.58 Å (Rh–Hf, the film's atom first); contacts within 1.17 times their covalent radii and 0.7 Å of both atoms' shortest: Rh–Hf 17.1 per nm² at 2.58–3.27 Å, Rh–Ru 20.5 per nm² at 2.59–3.27 Å, V–Ru 1.7 per nm² at 3.13 Å, V–Hf 1.7 per nm² at 3.30 Å", "structure": {"cell_A": [[6.439, 0.0, 0.0], [0.0, 9.106, 0.0], [0.0, 0.0, 40.32]], "symbols": "Hf Ru Hf Ru Hf Ru Hf Ru Hf Ru Hf Ru Hf Ru Hf Ru Hf Ru Hf Ru Hf Ru Hf Ru Hf Ru Hf Ru Hf Ru Hf Ru Hf Ru Hf Ru Hf Ru Hf Ru Hf Ru Hf Ru Hf Ru Hf Ru V Rh Rh Rh V Rh Rh Rh V Rh Rh Rh V Rh Rh Rh V Rh Rh Rh V Rh Rh Rh V Rh Rh Rh V Rh Rh Rh V Rh Rh Rh V Rh Rh Rh V Rh Rh Rh V Rh Rh Rh V Rh Rh Rh V Rh Rh Rh V Rh Rh Rh", "substrate_atoms": 48, "positions_from_the_learned_potential_A": [[0.01, 2.28, 7.42], [1.62, 9.1, 7.64], [0.0, 9.1, 9.71], [1.61, 2.27, 9.76], [0.0, 2.28, 12.04], [1.61, 0.0, 12.04], [6.44, 9.1, 14.32], [1.61, 2.28, 14.32], [0.01, 2.26, 16.6], [1.62, 0.0, 16.62], [6.43, 9.03, 18.84], [1.58, 2.24, 18.96], [0.01, 6.83, 7.42], [1.62, 4.55, 7.64], [0.0, 4.55, 9.71], [1.61, 6.83, 9.76], [0.0, 6.83, 12.04], [1.61, 4.55, 12.04], [6.44, 4.55, 14.31], [1.61, 6.83, 14.32], [0.01, 6.81, 16.59], [1.61, 4.54, 16.63], [6.42, 4.48, 18.87], [1.59, 6.81, 18.88], [3.22, 2.28, 7.42], [4.83, 9.1, 7.64], [3.22, 9.1, 9.71], [4.83, 2.27, 9.76], [3.22, 2.28, 12.04], [4.83, 0.0, 12.04], [3.22, 0.0, 14.33], [4.82, 2.28, 14.31], [3.2, 2.29, 16.66], [4.82, 0.01, 16.56], [3.28, 0.1, 19.1], [4.83, 2.3, 18.7], [3.22, 6.83, 7.42], [4.83, 4.55, 7.64], [3.22, 4.55, 9.71], [4.83, 6.83, 9.76], [3.22, 6.83, 12.04], [4.83, 4.55, 12.04], [3.22, 4.56, 14.33], [4.83, 6.83, 14.31], [3.2, 6.85, 16.66], [4.82, 4.57, 16.56], [3.25, 4.64, 19.02], [4.84, 6.85, 18.71], [1.44, 2.06, 32.75], [5.73, 3.58, 32.9], [3.58, 2.82, 31.69], [1.44, 4.33, 31.69], [5.73, 3.58, 30.3], [1.44, 2.06, 30.3], [1.44, 4.34, 28.95], [3.59, 2.82, 28.95], [1.44, 2.06, 27.62], [5.73, 3.58, 27.62], [3.59, 2.82, 26.27], [1.44, 4.34, 26.27], [5.73, 3.57, 24.88], [1.44, 2.06, 24.95], [1.43, 4.34, 23.63], [3.58, 2.81, 23.6], [1.46, 2.08, 22.1], [5.73, 3.6, 22.3], [3.58, 2.82, 20.95], [1.5, 4.39, 20.98], [3.59, 5.09, 32.75], [1.44, 6.61, 32.9], [5.72, 5.86, 31.69], [3.59, 7.37, 31.69], [1.44, 6.61, 30.3], [3.58, 5.1, 30.3], [3.58, 7.37, 28.95], [5.73, 5.85, 28.95], [3.59, 5.1, 27.62], [1.44, 6.61, 27.62], [5.73, 5.85, 26.27], [3.59, 7.37, 26.27], [1.44, 6.62, 24.89], [3.58, 5.09, 24.95], [3.58, 7.37, 23.6], [5.73, 5.85, 23.64], [3.61, 5.06, 22.26], [1.4, 6.63, 22.31], [5.69, 5.89, 20.98], [3.53, 7.25, 20.94], [5.73, 8.13, 32.75], [3.58, 0.54, 32.9], [1.43, 8.89, 31.69], [5.74, 1.3, 31.69], [3.58, 0.54, 30.3], [5.73, 8.13, 30.3], [5.73, 1.3, 28.95], [1.44, 8.89, 28.95], [5.73, 8.13, 27.62], [3.59, 0.54, 27.62], [1.44, 8.89, 26.27], [5.73, 1.3, 26.27], [3.59, 0.54, 24.9], [5.73, 8.13, 24.93], [5.74, 1.3, 23.61], [1.45, 8.91, 23.63], [5.7, 8.16, 22.15], [3.61, 0.51, 22.26], [1.42, 8.88, 20.98], [5.75, 1.33, 20.95]], "relaxed_positions_A": [[0.01, 2.28, 7.42], [1.62, 9.1, 7.64], [0.0, 9.1, 9.71], [1.61, 2.27, 9.76], [0.0, 2.28, 12.04], [1.61, 0.0, 12.04], [6.44, 9.1, 14.31], [1.61, 2.28, 14.31], [0.01, 2.26, 16.58], [1.62, 0.01, 16.6], [6.43, 9.04, 18.83], [1.57, 2.24, 18.97], [0.01, 6.83, 7.42], [1.62, 4.55, 7.64], [0.0, 4.55, 9.71], [1.61, 6.83, 9.76], [0.0, 6.83, 12.04], [1.61, 4.55, 12.04], [6.44, 4.55, 14.31], [1.61, 6.83, 14.31], [0.01, 6.81, 16.58], [1.61, 4.54, 16.6], [6.41, 4.48, 18.86], [1.59, 6.82, 18.86], [3.22, 2.28, 7.42], [4.83, 9.1, 7.64], [3.22, 9.1, 9.71], [4.83, 2.27, 9.76], [3.22, 2.28, 12.04], [4.83, 0.0, 12.04], [3.22, 0.0, 14.32], [4.82, 2.28, 14.3], [3.2, 2.28, 16.64], [4.82, 0.01, 16.54], [3.28, 0.08, 19.07], [4.83, 2.29, 18.69], [3.22, 6.83, 7.42], [4.83, 4.55, 7.64], [3.22, 4.55, 9.71], [4.83, 6.83, 9.76], [3.22, 6.83, 12.04], [4.83, 4.55, 12.04], [3.22, 4.56, 14.33], [4.83, 6.83, 14.3], [3.21, 6.85, 16.64], [4.82, 4.56, 16.54], [3.25, 4.62, 18.99], [4.85, 6.84, 18.71], [1.44, 2.06, 32.75], [5.73, 3.58, 32.9], [3.58, 2.82, 31.69], [1.44, 4.33, 31.69], [5.73, 3.58, 30.3], [1.44, 2.06, 30.3], [1.44, 4.34, 28.95], [3.59, 2.82, 28.95], [1.44, 2.06, 27.62], [5.73, 3.58, 27.62], [3.59, 2.82, 26.27], [1.44, 4.34, 26.27], [5.73, 3.57, 24.88], [1.44, 2.06, 24.95], [1.44, 4.33, 23.64], [3.58, 2.81, 23.6], [1.47, 2.1, 22.09], [5.75, 3.59, 22.3], [3.61, 2.85, 20.94], [1.5, 4.42, 20.96], [3.59, 5.1, 32.75], [1.44, 6.61, 32.9], [5.72, 5.86, 31.69], [3.59, 7.37, 31.69], [1.44, 6.62, 30.3], [3.58, 5.1, 30.3], [3.58, 7.37, 28.95], [5.73, 5.85, 28.95], [3.59, 5.1, 27.62], [1.44, 6.61, 27.62], [5.73, 5.86, 26.27], [3.59, 7.37, 26.27], [1.44, 6.63, 24.87], [3.59, 5.1, 24.94], [3.59, 7.39, 23.6], [5.73, 5.83, 23.64], [3.62, 5.06, 22.24], [1.4, 6.63, 22.32], [5.7, 5.9, 20.96], [3.52, 7.24, 20.93], [5.73, 8.13, 32.75], [3.58, 0.54, 32.9], [1.43, 8.9, 31.69], [5.74, 1.3, 31.69], [3.58, 0.54, 30.3], [5.73, 8.13, 30.3], [5.73, 1.3, 28.95], [1.44, 8.89, 28.95], [5.73, 8.13, 27.62], [3.59, 0.54, 27.62], [1.44, 8.89, 26.27], [5.73, 1.3, 26.27], [3.59, 0.54, 24.88], [5.73, 8.13, 24.94], [5.74, 1.3, 23.61], [1.45, 8.91, 23.63], [5.7, 8.17, 22.12], [3.6, 0.52, 22.26], [1.43, 8.87, 20.96], [5.74, 1.32, 20.93]], "largest_force_eV_per_A": 0.021}, "run_times": ["structure search with the learned potential PET-MAD and D3 (108 atoms): 248 s on 16 vCPUs (AMD EPYC).", "r²SCAN+rVV10 relaxation of a slab in our DFT code, 7 runs (48 to 108 atoms): 79 to 995 s each on 16 vCPUs (AMD EPYC, Intel Xeon).", "r²SCAN+rVV10 single point of a slab in our DFT code, 7 runs (48 to 108 atoms): 79 to 650 s each on 16 vCPUs (Intel Xeon)."]}